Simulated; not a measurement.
{"formula": "Ba3PuO6", "space_group": "P2_1/c", "property": "magnetic ground state among collinear orders", "method": {"name": "r²SCAN", "program": "dft", "known_error": "On compounds of Ce, Yb and the actinides in our tests, it told rightly whether a magnet has a net moment or is an antiferromagnet in 29 of 41, and gave moments to 30 of 43 that have no magnetic order."}, "notes": ["The moments are spins alone, and a site's is that within a sphere whose radius is about 0.4 of its atom's shortest bond.", "A label such as O1 counts that element's sites, in the structure's order.", "The values with spin–orbit coupling rest on a further run, with no atom moved and the spins started along c. All the others leave it out. A small change in an actinide's spin doesn't show that the coupling matters little.", "A partly filled 5f shell has several states in r²SCAN, and a calculation can end in one that is up to 0.1 eV per atom above the lowest, with another gap and another ranking of the magnetic orders.", "The moments on plutonium are the spins alone, without the orbital moment, which opposes the spin and is usually as large or larger. The real moments on plutonium, and their order, may be quite different, or they may vanish.", "r²SCAN puts the filled 5f levels of plutonium too high and the empty ones too low, so the real gap may be much wider than r²SCAN's, as it was by 1.5 to 2 eV in our tests of three dioxides."], "caution": "Some of these results are doubtful; see the notes after them.", "structure": {"cell": {"a": 6.284, "b": 6.474, "c": 10.919, "beta": 124.78}, "sites": [["Ba", "2a", 0, 0, 0], ["Ba", "4e", 0.256, 0.0419, 0.7464], ["Pu", "2d", 0.5, 0, 0.5], ["O", "4e", 0.1792, 0.0528, 0.2824], ["O", "4e", 0.2735, 0.6716, 0.0407], ["O", "4e", 0.3953, 0.239, 0.0676]], "relaxed_in": "r²SCAN", "starting_structure": "a guess, made by putting other elements into another crystal's structure, and relaxing or resizing it with learned potentials"}, "values": {"magnetic_order": "antiferromagnetic", "kind_of_order_is_decided_in_this_method": false, "net_moment_μB_per_formula_unit": 0.0, "site_moments_μB": {"Pu": [2.06, -2.06], "O1": [0.06, -0.06], "O2": [0.08, -0.08], "O3": [0.07, -0.07]}, "with_spin_orbit": {"sizes_of_spin_moments_μB": {"Pu": 0.11}}, "without_it_on_the_same_k_points": {"sizes_of_spin_moments_μB": {"Pu": 2.06}}, "list_of_orders": [{"order": "the ground state's order (spins opposed in all of the Pu–Pu pairs at 6.28 Å, none at 6.35 Å, all at 6.37 Å and none at 6.47 Å)", "energy_meV_per_magnetic_atom": -0.9}, {"order": "spins opposed in all of the Pu–Pu pairs at 6.28 Å, all at 6.35 Å, none at 6.37 Å and none at 6.47 Å", "energy_meV_per_magnetic_atom": -0.8}, {"order": "spins opposed in none of the Pu–Pu pairs at 6.28 Å, half at 6.35 Å, half at 6.37 Å and all at 6.47 Å", "energy_meV_per_magnetic_atom": -0.7}, {"order": "spins opposed in all of the Pu–Pu pairs at 6.28 Å, half at 6.35 Å, half at 6.37 Å and none at 6.47 Å", "energy_meV_per_magnetic_atom": -0.6}, {"order": "parallel spins", "energy_meV_per_magnetic_atom": 0}]}, "ground_state": {"method": "r²SCAN", "program": "dft", "energy_above_hull_meV_per_atom": 0}, "notes_on_the_results": {"notes": ["By their coarse meshes of k-points, the list's energies can be several meV off.", "The lowest orders that were compared lie within 1 meV per magnetic atom of each other, so in this method the crystal would order only below about 10 K, if at all, unless other pairs of spins couple more strongly.", "The magnetic order is undecided, since the lowest states are too close to rank with confidence. One of them has a net moment of 2.0 μB per formula unit, and the values are for another. Spins are opposed in all of the Pu–Pu pairs at 6.28 Å and in none at 6.35 Å. The spins form alternating (100) layers, 5.2 Å apart. With its spins parallel, the net moment is 2.00 μB per formula unit, which counts the spin outside the spheres too.", "This is the lowest state found from nine collinear starts. The list's distances and energies, per Pu, are from rougher runs with fewer k-points, on the structure relaxed from parallel spins. With the full k-points, and relaxed only where that promised a gain, this state lies 0.9 meV per Pu below parallel spins. Relaxing this order promised next to no gain, so its structure is the one to which the parallel start relaxed. The gap depends on the order: in r²SCAN and on the same k-points, another state, with a net moment of 2.0 μB per formula unit, has a gap that is 0.06 eV narrower. The list leaves out further states, from −0.2 up.", "The ground state's band edges weren't searched for again with spin–orbit coupling, so its gap with that may be too wide.", "A run with spin–orbit coupling can settle in several states, so it was started both afresh and from the saved density of a run without the coupling. A further start, from very small moments on Pu, ended 7 meV per Pu atom below the lower of those, which had a gap of 0.84 eV. So that further start gives the values with the coupling. In the state that is given, Pu's spin density nearly cancels within the atom, so its moment may exist only without the coupling. These starts can't rule out a still lower state. Each run that read the density was on the DFT code, and its time includes a repeat of the run that saved it."]}}